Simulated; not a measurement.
{"formula": "Rb2Sb4O11", "space_group": "C2/m", "property": "band gap", "method": {"name": "HSE06, without phonons or spin–orbit coupling, but for the values that name the coupling", "program": "dft", "known_error": "In our tests on 31 oxides and halides of Zn, Cd, Ga, In, Ge, Sn or Sb, HSE06's gap was nearly always narrower than the measured one, by 0.55 eV on average."}, "notes": ["The change that spin–orbit coupling makes to the gap is from HSE06 made self-consistent with it.", "Coordinates of k are in the reciprocal axes of the conventional cell."], "structure": {"cell": {"a": 19.616, "b": 7.604, "c": 7.243, "beta": 95.33}, "sites": [["Rb", "4i", 0.0092, 0, 0.2558], ["Rb", "4i", 0.2359, 0, 0.0075], ["Sb", "4i", 0.4243, 0, 0.383], ["Sb", "4i", 0.4284, 0, 0.9016], ["Sb", "8j", 0.1745, 0.2431, 0.4366], ["O", "4g", 0, 0.3295, 0], ["O", "4i", 0.1609, 0, 0.3608], ["O", "4i", 0.3333, 0, 0.4902], ["O", "4i", 0.3832, 0, 0.1322], ["O", "4i", 0.4768, 0, 0.6547], ["O", "8j", 0.0888, 0.2462, 0.5699], ["O", "8j", 0.1285, 0.3032, 0.1913], ["O", "8j", 0.2366, 0.213, 0.6663]], "relaxed_in": "r²SCAN", "starting_structure": "a measured one from the Crystallography Open Database"}, "values": {"band_gap_eV": 3.86, "gap_type": "indirect", "valence_top_at": "zone-boundary point k = (1, 0, −0.5)", "conduction_bottom_at": "Γ", "least_direct_gap_eV": 3.91, "least_direct_gap_at": "Γ", "band_gap_with_spin_orbit_eV": 3.87, "least_direct_gap_with_spin_orbit_eV": 3.91}, "ground_state": {"method": "r²SCAN", "program": "dft", "energy_above_hull_meV_per_atom": 0, "band_gap_eV": 2.81, "band_gap_with_spin_orbit_eV": 2.81, "magnetic_order": "none"}, "run_times": {"this_property": ["HSE06 single point with band energies (34 atoms, 24 k-points, bands at 3 k-points): 43 s on 32 vCPUs (AMD EPYC).", "HSE06 single point with band energies (34 atoms, 9 k-points, bands at 2 k-points): 23 s on 16 vCPUs (AMD EPYC).", "HSE06+SOC single point with band energies (34 atoms, 9 k-points, bands at 2 k-points): 1.9 min on 32 vCPUs (AMD EPYC).", "Together these used 90 vCPU-minutes."]}}